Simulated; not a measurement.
{"formula": "Ag2MgSiS4", "space_group": "I-4", "property": "point defect", "of": {"defect": "Al on Mg's site"}, "method": {"name": "DD-RSH-CAM supercell at one k-point, with the atoms held where r²SCAN left them after a search in PBEsol, and corrected for its size", "program": "VASP 6.6.1, with our DFT code for the band gap and the permittivities, and pydefect 0.10.1 for the correction", "known_error": "Seventeen donors' levels were 0.19 eV from measured ones on average, but the six deeper than 0.1 eV were 0.4 off and the worst 1.7."}, "notes": ["Charges from +1 to −1 were calculated, in a supercell of 48 atoms whose images lie 10.5 Å apart. There, at one mean-value k-point, away from Γ, VASP relaxed twelve defect structures with PBEsol, and then, with r²SCAN, the best at each charge that the defect held. A relaxation stops, often at its first step in the second functional, once it is predicted to gain under 4 meV more in the first or 8 meV in the second, and that gain is counted. One that runs out of steps may have up to 50 meV left. The size correction (after Kumagai and Oba) uses a static permittivity of 7.3 to 7.9 by axis.", "VASP then ran DD-RSH-CAM on four of the defect's structures and on the perfect cell, with the atoms held. Those are the states that were stable in r²SCAN or might become so, and the hybrid hasn't tested any other charge. The valence-band top is the perfect cell's highest level, moved by r²SCAN's step from its k-point to the true top, and the gap of 3.6 eV is DD-RSH-CAM's by our DFT code. DD-RSH-CAM's share of exact exchange falls from 100% at short range to 19% at long range, which is the inverse of the crystal's electronic permittivity, and is half way between at 0.4 Å.", "Only the nearest neighbours are listed, so longer bonds may be left out.", "The remaining notes are on the crystal's structure and ground state.", "r²SCAN puts Cu's and Ag's filled d levels too high, so such a compound's gap is typically 0.6 to 1.1 eV too narrow, and can close."], "caution": "Some of these results are doubtful; see the notes after them.", "structure": {"cell": {"a": 5.714, "c": 10.617}, "sites": [["Ag", "2a", 0, 0, 0], ["Ag", "2c", 0, 0.5, 0.25], ["Mg", "2b", 0, 0, 0.5], ["Si", "2d", 0, 0.5, 0.75], ["S", "8g", 0.2088, 0.276, 0.6348]], "relaxed_in": "r²SCAN", "starting_structure": "a calculated one from the Alexandria database"}, "values": {"host_band_gap_eV": 3.63, "stable_charges": [1, -1], "further_charges_may_be_stable": true, "transition_levels": [{"charges": "+1/-1", "above_valence_band_eV": 3.48, "below_conduction_band_eV": 0.15}]}, "ground_state": {"method": "r²SCAN", "program": "our DFT code", "energy_above_hull_meV_per_atom": 6, "magnetic_order": "none"}, "notes_on_the_results": {"notes": ["As the Fermi level rises through the gap, the defect's charge goes from +1 to −1. (+1/−1) lies 3.48 eV above the valence-band top and 0.15 eV below the conduction-band bottom. It takes more than one electron at once, but there the charge 0 lies 0.09 eV higher by a hydrogen-like estimate, so near that a negative U isn't shown.", "Counting from the valence-band top, the study from r²SCAN's energies, in HSE06's gap of 2.9 eV, has (+1/0) at 2.75 eV. That puts (+1/0) 0.18 eV below HSE06's conduction-band bottom. That study's energy at a charge of 0 isn't plain r²SCAN's, whose self-interaction tends to spread a carrier. The trapped electron's energy is taken from its orbital, as calculated in the same structure without that carrier. Not all of that study's levels are settled.", "At a charge of +1, it has 4 S at 2.29 Å, where Mg had 4 S at 2.44 Å. At a charge of −1, it has 3 S at 2.38 to 2.41 Å and 1 Ag at 2.46 Å, where Mg had 4 S at 2.44 Å (of which 1 S is now 3.12 Å away), and lies 1.2 Å off the site, and one Ag atom has moved 1.1 Å off its site.", "No starting structure put a second electron into the first one's distortion, so a state with two may lie lower than any here, which would deepen its level or add one.", "A charge of 0 came out stable in r²SCAN, and here its energy is only an estimate, so the level that skips it may be false."]}, "run_times": {"this_property": ["Our DFT code, r²SCAN DFPT permittivity and Born charges with their ground state (8 atoms, 5×5×5 k-mesh, further k-points of its own for the field's response): 17 s on 16 vCPUs (AMD EPYC).", "Our DFT code, RPA@r²SCAN dielectric matrix at one q-point with its ground state (8 atoms, 4 k-points, 723 empty bands, 150 eV screening cutoff): 13 s on 16 vCPUs (Intel Xeon).", "Our DFT code, DD-RSH-CAM single point (8 atoms, 4×4×4 k-mesh): 33 s on 16 vCPUs (Intel Xeon).", "Our DFT code, DD-RSH-CAM's screened stand-in single point with band energies (8 atoms, 4×4×4 k-mesh, bands at 1 k-point): 48 s on 16 vCPUs (Intel Xeon).", "Our DFT code, r²SCAN single point (8 atoms, 4×4×4 k-mesh): 7 s on 4 vCPUs (Intel Xeon).", "Our DFT code, HSE06 single point with band energies (8 atoms, 4×4×4 k-mesh, bands at 1 k-point): 26 s on 16 vCPUs (Intel Xeon).", "Our DFT code, r²SCAN single point with band energies (8 atoms, 5×5×5 k-mesh, bands at 4 k-points): 6 s on 4 vCPUs (Intel Xeon).", "Our DFT code, r²SCAN DFPT Γ-point phonons, permittivity and Born charges with their ground state (8 atoms, 5×5×5 k-mesh, further k-points of its own for the field's response): 38 s on 16 vCPUs (Intel Xeon).", "pydefect, finite-size charge corrections, 19 runs: 2 to 4 s each on 4 vCPUs (AMD EPYC), summing to 53 s.", "Its runs, timed or not, include those on the perfect crystal, and the semilocal search for the defect's structures."]}}